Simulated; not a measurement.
{"formula": "Cr3RuN", "space_group": "Pm-3m", "property": "magnetic ground state among collinear orders", "method": {"name": "r²SCAN", "program": "dft", "known_error": "On metals of V to Ni other than oxides and halides in our tests, it told rightly whether a magnet has a net moment or is an antiferromagnet in 82 of 96, made strong magnets' net moments 14% too large on average, and gave moments to 13 of 22 that have no magnetic order. Its competing phases and elements may have used any of our builds. Put on one zero, their energies agreed within 0.13 meV per atom in nine of ten, but about one magnetic run in fifty ended in another state."}, "notes": ["The moments are spins alone, and a site's is that within a sphere whose radius is about 0.4 of its atom's shortest bond.", "Plain r²SCAN's moments in the antiferromagnetic metals that we tested were about right where the measured ones are large, but 1 to 2 μB too high where those are about 2 μB or less. Plain r²SCAN also gives moments, small or large, to many metals that have no magnetic order.", "r²SCAN puts the magnetic metals Cr, Fe and Co too low in energy beside many of their compounds, so this crystal's energy above the hull may be too high."], "caution": "Some of these results are doubtful; see the notes after them.", "values": {"magnetic_order": "antiferromagnetic", "kind_of_order_is_decided_in_this_method": true, "net_moment_μB_per_formula_unit": 0.0, "site_moments_μB": {"Cr": [2.06, -2.06]}, "list_of_orders": [{"order": "the ground state's order (spins opposed in half of the Cr–Cr pairs at 2.75 Å and all of the bridged Cr–Cr pairs at 3.89 Å)", "energy_meV_per_magnetic_atom": -258}, {"order": "spins opposed in 2/3 of the Cr–Cr pairs at 2.75 Å and none of the bridged Cr–Cr pairs at 3.89 Å", "energy_meV_per_magnetic_atom": -246}, {"order": "spins opposed in 2/3 of the Cr–Cr pairs at 2.75 Å and 1/3 of the bridged Cr–Cr pairs at 3.89 Å", "energy_meV_per_magnetic_atom": -219}, {"order": "parallel spins (1.5 μB on Cr)", "energy_meV_per_magnetic_atom": 0}]}, "structure": {"cell": {"a": 3.892}, "sites": [["Cr", "3c", 0, 0.5, 0.5], ["Ru", "1a", 0, 0, 0], ["N", "1b", 0.5, 0.5, 0.5]], "relaxed_in": "r²SCAN", "starting_structure": "a calculated one from the Alexandria database"}, "ground_state": {"method": "r²SCAN", "program": "dft", "energy_above_hull_meV_per_atom": 192}, "notes_on_the_results": {"notes": ["By their coarse meshes of k-points, the list's energies can be several meV off.", "Spins are opposed in half of the Cr–Cr pairs at 2.75 Å and in all at 3.89 Å. The spins form alternating (111) layers, 2.2 Å apart. The pairs that N bridges at over 140° are Cr–N–Cr at 3.89 Å (180°), all opposed.", "This is the lowest state found from 23 collinear starts. The list's distances and energies, per Cr, are from rougher runs with fewer k-points, on one structure close to the final one. With the two compared states relaxed and with the full k-points, this state lies 217 meV per Cr below parallel spins.", "In its magnetic order, a distortion strains the crystal by up to 1.1%, which is averaged out in the structure that is given."]}}